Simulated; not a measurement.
{"film": "hydrogenated amorphous silicon carbonitride (SiCN:H) with 39% H", "gas": "He", "method": "Plane-wave PAW DFT in VASP 6.6.1, at Γ, in fixed periodic cells with one neutral molecule or atom of the gas. The learned potential PET-MAD-S 1.6, with D3, proposed the sites and paths, and chose the optimiser's steps. Any structure here was then relaxed on r²SCAN+rVV10's own forces, with a cutoff of 400 eV and VASP's standard PAW datasets for most non-metals. Those settings also gave the vibrations, and leave multiple bonds such as N₂'s about 1% too long. Energies are single points at those structures, with more accurate datasets and a cutoff of 600 eV, in r²SCAN+rVV10, rev-vdW-DF2, PBE0-D3(BJ) and r²SCAN. The last lacks long-range dispersion, and any of them may prefer another site or path than the first's. Spin is assumed to be absent. Energies have no zero-point or thermal term, unless they say so.", "cells": "The film is modelled by 5 periodic cells, with no surface, which were chosen from 12 for a low energy and a wide gap. Each was built from chosen groups, with no dangling bond, by Wooten, Winer and Weaire's bond switching on our own rough springs, at a chosen 1.9 g/cm³, so its chemistry is assumed, and a deposited film has more defects. The learned potential PET-MAD-S 1.6 then relaxed each, with or without a brief anneal, and kept whichever of 50 or more local disturbances lowered it, and r²SCAN+rVV10 relaxed it to zero stress. This case tried 5 of them, with their atoms relaxed again in VASP.", "check_against_measurements": "This case has no verdict of its own. r²SCAN+rVV10's medians, with zero-point energy, were compared with measurements by marks that were set beforehand. For He, Ne, H₂, O₂, Ar and N₂ in plain, melt-quenched amorphous SiO₂ they're 0.07 eV from silica glass's heats of solution on average, and five bind too strongly. That passes the mark of 0.1 eV, but is 64% of their mean size, so it shows little more than that they're small. SiO₂ of ordinary density that was built by bond switching does the same.", "known_errors": "These are in r²SCAN+rVV10, with percentages of the values' mean size. A case's cells scatter by 0.12 eV (33%) on average, as a standard deviation, so a median of five is itself rough. In cells of 22 films, nearly all of light elements, eight k-points, relaxing at the final settings, or single points in a second code (our DFT code) each moved the value by at most 0.006 eV (under 2%) on average, as did eight copies of the cell with one molecule, in the learned potential. A harder search from another seed found a site more than 0.05 eV lower in 1 of 30 cells, by 0.38 eV (57% of that one).", "film_alone": {"atoms_in_a_cell": {"Si": 36, "N": 22, "C": 28, "H": 54}, "density_g_per_cm3": 1.9, "median_gap_at_Γ_eV": {"r²SCAN+rVV10": 3.89, "rev-vdW-DF2": 3.31, "PBE0-D3(BJ)": 5.46, "r²SCAN": 3.99}}, "definitions": "A cell's energy of solution is that of moving one molecule or atom from the vacuum to the lowest site found in that cell, and is negative where it binds. The gas has to stay whole, with no new covalent bond, though it may bind to a metal's ion, and H₂O, NH₃, HF and H₂ to any cation. The potential relaxed it from dozens of starts in each cell, and r²SCAN+rVV10 from the lowest few of those. A real film also has rare sites that cells so small lack, which could hold the first of a gas more tightly. The gas's vibrations are harmonic, with the film held. One whose force constant is negative or under 0.05 eV/Å² is listed as soft, and is raised to that wherever it's used. The film's strain energy is that of its atoms as they stand, with the gas taken away, minus the relaxed film's. Two of the film's atoms count as bonded up to 0.33 Å beyond their covalent radii's sum, but not a metal to a metal, Si or Ge, nor two cations that only share an edge. A bond is listed as broken or made only if their distance also changes by more than 0.5 Å.", "cells_with_a_value": 5, "median_energy_of_solution_eV": {"r²SCAN+rVV10": -0.03, "rev-vdW-DF2": -0.05, "PBE0-D3(BJ)": -0.04, "r²SCAN": 0.0}, "methods_with_dispersion_agree": {"on_the_sign": true, "spread_eV": 0.02}, "r²SCAN+rVV10's_median_with_the_gas's_zero-point_energy_eV": -0.02, "by_cell": {"cell 1": {"energy_above_the_free_gas_eV": {"r²SCAN+rVV10": -0.03, "rev-vdW-DF2": -0.05, "PBE0-D3(BJ)": -0.04, "r²SCAN": 0.0}, "r²SCAN+rVV10": {"zero-point_energy_above_the_free_gas's_eV": 0.01, "gas's_wavenumbers_per_cm": ["soft", "soft", "soft"], "nearest_contacts_Å": "He···H 3.09, He···H 3.09, He···H 3.12, He···H 3.12, He···H 3.30, He···H 3.36", "gas's_Bader_charge": -0.01, "from_its_centre_to_the_untouched_film's_nearest_atom_Å": 3.08, "film's_largest_move_Å": "H 0.01", "film's_strain_energy_eV": 0.0, "film's_bonds_changed": "none", "film's_atoms_within_4_Å_of_that_centre": "H -2.85 0.17 1.18; H 1.34 2.65 -0.88; H 2.92 0.73 -0.82; H -0.10 -2.51 1.85; H -0.22 -1.07 -3.11; H 0.58 -3.31 0.03; H 1.73 2.83 0.82; H 1.52 -0.74 -3.02; H -1.28 3.30 -0.19; H -2.23 0.91 2.67; H 3.28 -0.96 -1.25; H -3.30 -1.57 -0.40; C -3.00 0.98 1.90; C 1.47 3.39 -0.08; H -2.87 1.93 1.38; C 3.72 0.00 -0.95; C 0.72 -1.09 -3.68"}}, "cell 2": {"energy_above_the_free_gas_eV": {"r²SCAN+rVV10": -0.03, "rev-vdW-DF2": -0.05, "PBE0-D3(BJ)": -0.04, "r²SCAN": 0.0}, "r²SCAN+rVV10": {"zero-point_energy_above_the_free_gas's_eV": 0.01, "gas's_wavenumbers_per_cm": ["soft", 70, 100], "nearest_contacts_Å": "He···H 2.82, He···H 2.85, He···H 2.88, He···H 2.92, He···H 2.96, He···H 3.07", "gas's_Bader_charge": -0.01, "from_its_centre_to_the_untouched_film's_nearest_atom_Å": 2.82, "film's_largest_move_Å": "H 0.02", "film's_strain_energy_eV": 0.0, "film's_bonds_changed": "none", "film's_atoms_within_4_Å_of_that_centre": "H -1.54 -2.16 -0.96; H -1.74 2.10 0.81; H 1.03 -0.87 -2.55; H 2.73 -1.00 -0.29; H -2.93 0.34 -0.25; H -2.02 -0.94 2.11; H -1.60 -2.51 0.85; H 0.32 -1.57 2.82; H -0.48 3.23 0.33; H 3.15 0.58 -0.92; N 1.38 -2.92 0.90; C 0.70 -1.82 -2.97; C -1.46 3.16 0.81; C 3.55 -0.30 -0.40; C -2.05 -2.64 -1.80; H -1.65 -0.46 -3.43; N -1.39 -3.47 1.09; H 3.86 0.02 0.60; C -3.10 -0.80 2.24; Si 1.32 -2.64 2.59; Si -1.17 -1.87 -3.25; Si -3.91 -0.32 0.66; H -2.57 2.39 -1.90"}}, "cell 3": {"energy_above_the_free_gas_eV": {"r²SCAN+rVV10": -0.03, "rev-vdW-DF2": -0.04, "PBE0-D3(BJ)": -0.04, "r²SCAN": 0.01}, "r²SCAN+rVV10": {"zero-point_energy_above_the_free_gas's_eV": 0.02, "gas's_wavenumbers_per_cm": [90, 100, 120], "nearest_contacts_Å": "He···H 2.30, He···H 2.58, He···H 2.60, He···H 2.84, He···H 2.84, He···H 3.08", "gas's_Bader_charge": -0.01, "from_its_centre_to_the_untouched_film's_nearest_atom_Å": 2.29, "film's_largest_move_Å": "H 0.02", "film's_strain_energy_eV": 0.0, "film's_bonds_changed": "none", "film's_atoms_within_4_Å_of_that_centre": "H 0.51 -0.08 2.25; H 0.61 2.27 -1.05; H -2.28 -0.89 -0.85; H -2.08 -0.04 1.93; H 0.43 -2.30 -1.61; H 0.31 -2.61 1.60; H 1.47 2.82 0.39; N 0.44 -0.57 3.13; N 2.00 -0.40 -2.62; C 0.94 3.16 -0.50; N 3.28 -0.98 -0.07; C -3.34 -0.66 -1.08; Si 3.27 -0.03 -1.50; Si 1.55 -2.10 -2.58; C -3.17 0.01 1.89; H 0.03 3.71 -0.20; N -3.14 2.17 -0.11; Si 0.41 -2.29 3.05; H -2.71 2.65 0.67; H -3.28 -0.13 -2.04; H 3.01 1.55 1.87; Si -3.81 0.61 0.24; N 3.41 1.55 -1.02; H -1.96 -3.28 -0.92; H -1.72 -1.72 -3.15"}}, "cell 4": {"energy_above_the_free_gas_eV": {"r²SCAN+rVV10": -0.02, "rev-vdW-DF2": -0.04, "PBE0-D3(BJ)": -0.03, "r²SCAN": 0.02}, "r²SCAN+rVV10": {"zero-point_energy_above_the_free_gas's_eV": 0.02, "gas's_wavenumbers_per_cm": [70, 80, 130], "nearest_contacts_Å": "He···H 2.53, He···H 2.56, He···H 2.62, He···H 2.71, He···H 2.81, He···H 3.00", "gas's_Bader_charge": -0.01, "from_its_centre_to_the_untouched_film's_nearest_atom_Å": 2.45, "film's_largest_move_Å": "H 0.11", "film's_strain_energy_eV": 0.0, "film's_bonds_changed": "none", "film's_atoms_within_4_Å_of_that_centre": "H 0.18 -1.97 1.57; H -1.61 1.24 -1.54; H 0.40 2.57 -0.37; H 2.15 -0.29 -1.63; H -2.11 1.04 1.53; H 0.81 2.55 1.36; H -1.46 -1.82 -1.98; H 1.72 0.63 2.55; H 2.80 1.47 0.25; C 0.31 3.13 0.57; H -2.28 -0.83 2.16; C -2.57 1.94 1.14; H 1.41 0.21 -3.13; C 0.67 -2.93 1.78; C 2.36 0.16 -2.61; H 1.08 -3.31 0.84; C -2.51 1.82 -1.81; H 2.74 1.17 -2.43; H 0.50 -1.63 -3.47; C 3.68 0.99 0.70; Si -1.46 3.44 1.03; H 3.92 0.13 0.08; Si 3.17 0.28 2.42"}}, "cell 5": {"energy_above_the_free_gas_eV": {"r²SCAN+rVV10": -0.03, "rev-vdW-DF2": -0.05, "PBE0-D3(BJ)": -0.04, "r²SCAN": 0.0}, "r²SCAN+rVV10": {"zero-point_energy_above_the_free_gas's_eV": 0.01, "gas's_wavenumbers_per_cm": ["soft", "soft", 70], "nearest_contacts_Å": "He···H 2.68, He···H 2.88, He···H 2.97, He···H 3.22, He···H 3.30, He···N 3.39", "gas's_Bader_charge": -0.01, "from_its_centre_to_the_untouched_film's_nearest_atom_Å": 2.68, "film's_largest_move_Å": "H 0.01", "film's_strain_energy_eV": 0.0, "film's_bonds_changed": "none", "film's_atoms_within_4_Å_of_that_centre": "H -1.15 2.42 0.16; H 1.60 -0.06 -2.39; H -2.82 0.60 0.75; H 2.37 1.94 -0.97; H -0.76 -2.72 1.71; N -1.65 2.81 0.95; H 0.97 2.90 -1.48; H 2.51 2.02 1.31; H -0.54 -3.29 -1.03; H -2.34 -0.27 -2.86; H -2.83 -1.65 -1.86; C 1.94 -0.76 -3.18; H -2.95 -2.39 0.29; H 1.95 -3.24 0.48; N -1.38 1.33 3.30; C 2.06 2.86 -1.49; H 2.17 -1.71 -2.69; Si -1.02 2.85 2.53"}}}, "run_times": ["r²SCAN+rVV10 relaxation and vibrations of the free gas, in VASP (1 atoms): 45 s on 16 vCPUs (AMD EPYC).", "single points in r²SCAN+rVV10, then rev-vdW-DF2, then r²SCAN, then PBE0-D3(BJ), in VASP, 16 runs (1 to 141 atoms): 185 to 1,435 s each on 16 vCPUs (AMD EPYC, Intel Xeon).", "r²SCAN+rVV10 relaxation of the film alone, in VASP, 5 runs (140 atoms): 214 to 271 s each on 16 vCPUs (AMD EPYC, Intel Xeon).", "the search for sites and paths with the learned potential PET-MAD-S 1.6, 5 runs (141 atoms): 938 to 1,975 s each on 16 vCPUs (AMD EPYC).", "r²SCAN+rVV10 relaxation of the gas at a site, in VASP, 20 runs (141 atoms): 110 to 621 s each on 16 vCPUs (AMD EPYC, Intel Xeon).", "r²SCAN+rVV10 search for the saddle at a top, in VASP, 16 runs (141 atoms): 260 to 1,433 s each on 16 vCPUs (AMD EPYC, Intel Xeon).", "r²SCAN+rVV10 relaxations from both sides of the highest top, in VASP, 5 runs (141 atoms): 947 to 1,750 s each on 16 vCPUs (AMD EPYC, Intel Xeon).", "single points in r²SCAN+rVV10, in VASP, 10 runs (140 atoms): 210 to 523 s each on 16 vCPUs (AMD EPYC, Intel Xeon).", "r²SCAN+rVV10 vibrations of the gas in the held film, in VASP, 10 runs (141 atoms): 259 to 529 s each on 16 vCPUs (AMD EPYC, Intel Xeon)."]}